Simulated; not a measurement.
{"formula": "LaTi4(PO4)6", "space_group": "P1", "property": "surface energy and band edges", "of": {"face": "(0 1 0)", "terminations": ["O, with O at 0.11 Å and PO at 0.32 Å beneath it as cut", "O, with O at 0.12 Å and Ti at 0.23 Å beneath it as cut"]}, "method": {"name": "r²SCAN+U (U = 1.4 eV on Ti) on a slab", "program": "dft"}, "notes": ["The cut parts a slightly buckled plane of atoms, and a face that ends in the whole plane can have very different values.", "The cut breaks 7.6 Ti–O (1.87 to 2.08 Å), 3.0 La–O (2.57 to 3.06 Å) and 1.5 P–O (1.53 Å) bonds per nm², for the two new faces together.", "The slab's two sides differ, so its energy and stress are their means, and any pair of numbers is in the order of the terminations.", "With a U, the d or f electrons at a face may have several states, and no other was sought.", "The slab is bare and stoichiometric. A learned potential (PET-OMat) chose its cut.", "The remaining notes are on the crystal's structure and ground state.", "r²SCAN+U can choose the wrong magnetic order, or give one to a crystal that really has none.", "A U can give moments to a compound with one d electron that really has none, as it does the metal SrVO₃, and VO₂, whose ions really pair."], "caution": "Some of these results are doubtful; see the notes after them.", "structure": {"cell": {"a": 8.301, "b": 8.319, "c": 8.945, "alpha": 90.08, "beta": 117.55, "gamma": 119.94}, "sites": [["La", "1a", -0.0159, -0.0091, -0.0067], ["Ti", "1a", 0.2605, 0.644, 0.9396], ["Ti", "1a", 0.2663, 0.144, 0.45], ["Ti", "1a", 0.6655, 0.841, 0.5528], ["Ti", "1a", 0.676, 0.352, 0.0649], ["P", "1a", 0.179, 0.4551, 0.2472], ["P", "1a", 0.1866, 0.2508, 0.7589], ["P", "1a", 0.459, 0.0287, 0.2426], ["P", "1a", 0.47, 0.9631, 0.756], ["P", "1a", 0.7516, 0.751, 0.2446], ["P", "1a", 0.7569, 0.5285, 0.7578], ["O", "1a", 0.1183, 0.2479, 0.2584], ["O", "1a", 0.1777, 0.2033, 0.5876], ["O", "1a", 0.2287, 0.4816, 0.0998], ["O", "1a", 0.2498, 0.4591, 0.801], ["O", "1a", 0.2691, 0.8431, 0.0825], ["O", "1a", 0.3047, 0.8154, 0.7982], ["O", "1a", 0.344, 0.2192, 0.9133], ["O", "1a", 0.3401, 0.9871, 0.5766], ["O", "1a", 0.3389, 0.1127, 0.2676], ["O", "1a", 0.3713, 0.6013, 0.4258], ["O", "1a", 0.5519, 0.3706, 0.5835], ["O", "1a", 0.5823, 0.778, 0.0962], ["O", "1a", 0.5805, 0.9952, 0.4104], ["O", "1a", 0.6031, 0.8906, 0.7449], ["O", "1a", 0.6206, 0.1775, 0.1976], ["O", "1a", 0.6375, 0.1599, 0.8998], ["O", "1a", 0.6905, 0.5438, 0.1949], ["O", "1a", 0.7117, 0.5196, 0.9066], ["O", "1a", 0.7801, 0.7968, 0.4215], ["O", "1a", 0.8188, 0.7309, 0.7359], ["O", "1a", 0.9461, 0.5089, 0.8034], ["O", "1a", 0.9612, 0.1075, 0.7337], ["O", "1a", 0.9733, 0.8948, 0.2584], ["O", "1a", 0.9817, 0.4653, 0.1969]], "relaxed_in": "r²SCAN+U (U = 1.4 eV on Ti)", "starting_structure": "a guess, made by putting other elements into another crystal's structure, and relaxing or resizing it with learned potentials", "slab": {"atoms": 105, "thickness_A": 20.6, "surface_cell": {"a": 8.3, "b": 8.95, "gamma": 62.5}}}, "values": {"mean_surface_energy_J_per_m2": null, "ionisation_energy_eV": null, "electron_affinity_eV": null}, "ground_state": {"method": "r²SCAN+U", "program": "dft", "energy_above_hull_meV_per_atom": 7, "magnetic_order": "ferromagnetic", "kind_of_order_is_decided_in_this_method": false}, "notes_on_the_results": {"notes": ["Those differ slightly, which adds to the error of any difference between the runs, and can by itself fail a check.", "As cut, the slab has an electric field inside, from a polar cut or from charge that passes between its sides, and it wasn't relaxed. Another termination of this face needn't have one. Such a field tilts a slab's levels, and makes its energy depend on its thickness. Its electrons may also have filled other orbitals than the crystal's, which can itself give a field. So its figures are unreliable, and none is given as a value.", "The remaining notes are on the crystal's structure and ground state.", "The magnetic order is undecided, since the lowest states are too close to rank with confidence. The spins lie 8.3 Å or more apart and hardly couple, so they would be paramagnetic at all but the lowest temperatures."], "on_the_method": {"known_error": "None applies, since it gives no value."}}, "run_times": {"this_property": ["The learned potential PET-OMat, first guess at the structure, which DFT may not use (35 atoms): 18 s on 4 vCPUs (AMD EPYC).", "The learned potential PET-OMat, screening and relaxations of candidate slabs, 5 runs: from 3.6 min (at most 96 atoms, 1 face) to 26 min (at most 200 atoms, 9 faces) on 16 vCPUs (AMD EPYC), summing to 50 min.", "r²SCAN+U single point, 14 runs: from 53 s (35 atoms, 80 k-points, spin-polarised) to 50 min (105 atoms, 49 k-points, spin-polarised, cell with vacuum) on 16 vCPUs, summing to 2.8 h.", "r²SCAN+U relaxation in a fixed cell, 2 runs (70 atoms, 9 k-points, spin-polarised, cell with vacuum, 8 steps): 21 to 34 min each on 16 vCPUs.", "r²SCAN+U relaxation in a fixed cell, 8 runs (spin-polarised): from 3.3 min (70 atoms, 9 k-points, cell with vacuum, 9 steps) to 7.0 min (70 atoms, 9 k-points, cell with vacuum, 8 steps) on 16 vCPUs, summing to 44 min.", "r²SCAN+U single point, with its SCF unconverged, 6 runs (105 atoms, spin-polarised, cell with vacuum): from 26 min (16 k-points) to 1.7 h (49 k-points) on 32 vCPUs, summing to 6.3 h.", "r²SCAN+U single point, out of memory, 3 runs (105 atoms, 49 k-points, spin-polarised, cell with vacuum): 14 to 29 s each on 32 vCPUs (Intel Xeon), summing to 65 s.", "r²SCAN+U single point, 4 runs (105 atoms, spin-polarised, cell with vacuum): from 72 min (16 k-points) to 2.5 h (49 k-points) on 32 vCPUs (Intel Xeon), summing to 7.4 h.", "r²SCAN+U single point with band energies, 2 runs (35 atoms, bands at 1 k-point, spin-polarised): 34 s (3×3×3 k-mesh) and 57 s (60 k-points) on 16 vCPUs (AMD EPYC).", "HSE06 single point with band energies (35 atoms, 3×3×3 k-mesh, bands at 6 k-points, spin-polarised): 2.1 min on 32 vCPUs (AMD EPYC).", "Together these used 525 vCPU-hours.", "These runs were for 5 cuts of its faces together."]}}